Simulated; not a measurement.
{"material": "Nb₃Ge on 6H-SiC(0001)", "family": "contacts to silicon carbide", "design": {"semiconductor": "6H-SiC", "face": "(0001)", "contact": "Nb3Ge"}, "name": "Nb₃Ge on 6H-SiC(0001)", "semiconductor": "6H-SiC", "semiconductor_face": "(0001)", "contact": "Nb3Ge", "contact_structure": "A15", "contact_space_group": "Pm-3n", "spin": "none, so any magnetic order is left out", "terminating_element": null, "segregated_element": null, "method": "Periodic cells of alternating semiconductor and contact, each with two interfaces and its own orientation of the contact, which takes the strain. The learned potential PET-MAD chose each cell's endings and arrangement. Our DFT code then relaxed all but the semiconductor's middle in r²SCAN (PAW, 480 eV). A barrier joins r²SCAN's Fermi level to the bulk's HSE06 band edges through the electrostatic potential in that middle, with spin–orbit coupling in the valence edge. It is the named face's, and the interface energy is the mean of that face's and the opposite one's. The interface energy is against the bulk semiconductor and the strained contact, whose strain energy is the learned potential's, at the chemical potentials given, which are in the middle of any range that is left free, and against the pure element for any added atoms. That with no reservoir has each cell at the potentials that favour it least, of those that the two crystals allow. A relaxation has settled once its forces are under 0.12 eV/Å and the next step promises under 0.03 eV, or once they are under 0.35 eV/Å and two steps have gained under 0.03 eV.", "check_against_measurements": {"summary": "This method failed its comparison with measurements on such contacts. Against 8 published barriers of cleanly laid or reacted contacts on bare 6H-SiC, it was 0.39 eV off (root mean square), and 0.18 eV too high on average. Seven more, on oxygen-covered 3C-SiC, were 0.71 eV too low. Over all 15, the difference between two contacts was 0.51 eV off, which is worse than the 0.41 eV of predicting none, and had the right sign in only 12 of 23 pairs that differ by 0.2 eV or more. Most compounds, and interface energies, are unchecked. The calculated gaps are 0.11 to 0.14 eV under the measured ones in Hara's thesis (Kyoto University). So these values are this method's, and aren't known to be a real contact's.", "properties": {}}, "notes": ["with one cell, the barrier is that of the arrangement found, and another search could give a different one", "on this polar face the barrier is rough, as the potential's slope in the semiconductor's middle is followed in a straight line to the face", "every interface is clean and at 0 K; the search lets the outer 3 to 4 Å of each crystal mix, which for a reactive metal can take up most or all of the contact, as that may be only 11 Å thick", "the search is short and can miss the lowest arrangement, and the barriers have no image lowering or band bending", "the k-mesh is shifted to leave out the zone's centre, so states at a band's very edge aren't sampled; a negative barrier means that the Fermi level lies in the band, and its size is rough", "VASP supplied the band edges' small steps from the k-mesh to the true extrema, and the spin–orbit shift", "the search could add or remove outer atoms, so the element that meets the contact needn't be the one that usually ends this face"], "electron_barrier_eV": 0.83, "hole_barrier_eV": 2.08, "hse06_band_gap_eV": 2.91, "interface_energy_J_per_m2": 1.79, "interface_energy_with_no_reservoir_J_per_m2": 2.0, "values_are": "means over the cells", "cells_without_a_result": 0, "barrier_standard_error_eV": 0.27, "barrier_standard_error_is": "from the 0.27 eV by which such a contact's cells usually scatter", "chemical_potentials_against_the_elements_eV": {"Si": -0.36, "C": -0.36, "Nb": -0.22, "Ge": -0.67}, "cells": [{"contact_face": "(210)", "contact_strains_percent": [7.0, 3.5], "area_angstrom2": 65.6, "formula": "C67Ge11Nb36Si64", "electron_barrier_eV": 0.83, "hole_barrier_eV": 2.08, "interface_energy_J_per_m2": 1.79, "rough_electron_barrier_at_the_opposite_face_eV": 1.26, "k_mesh": [6, 2, 1], "largest_force_eV_per_angstrom": 0.183, "relaxation_settled": true, "thickest_mixed_layer_angstrom": 0.0, "contact_atoms": 47, "contact_atoms_over_3.6_angstrom_from_the_semiconductors": 28, "structure_from_the_learned_potential": {"lattice_angstrom": [[0.0, 5.329, 0.0], [-12.307, 0.0, 0.0], [-0.331, 2.506, 33.502]], "species": ["Nb", "Nb", "Nb", "Ge", "Nb", "Nb", "Nb", "Ge", "Ge", "Nb", "Nb", "Nb", "Nb", "Nb", "Nb", "C", "C", "C", "C", "C", "C", "C", "C", "Si", "Si", "Si", "Si", "Si", "Si", "Si", "Si", "C", "C", "C", "C", "C", "C", "C", "C", "Si", "Si", "Si", "Si", "Si", "Si", "Si", "Si", "C", "C", "C", "C", "C", "C", "C", "C", "Si", "Si", "Si", "Si", "Si", "Si", "Si", "Si", "C", "C", "C", "C", "C", "C", "C", "C", "Si", "Si", "Si", "Si", "Si", "Si", "Si", "Si", "C", "C", "C", "C", "C", "C", "C", "C", "Si", "Si", "Si", "Si", "Si", "Si", "Si", "Si", "C", "C", "C", "C", "C", "C", "C", "C", "Si", "Si", "Si", "Si", "Si", "Si", "Si", "Si", "C", "C", "C", "C", "C", "C", "C", "C", "Si", "Si", "Si", "Si", "Si", "Si", "Si", "Si", "C", "C", "C", "C", "C", "C", "C", "Si", "Si", "Si", "Si", "C", "Si", "Si", "Si", "Si", "Nb", "C", "C", "Nb", "C", "Nb", "Nb", "Nb", "Ge", "Nb", "Ge", "Nb", "Nb", "Nb", "Nb", "Ge", "Nb", "Nb", "Ge", "Nb", "Nb", "Nb", "Ge", "Nb", "Nb", "Nb", "Ge", "Nb", "Nb", "Nb", "Ge", "Nb", "Nb", "Nb", "Ge"], "cartesian_positions_angstrom": [[-4.423, 5.065, -15.012], [-9.276, 3.824, -14.575], [-9.293, 1.111, -14.554], [-3.152, 2.516, -14.469], [-6.318, 2.415, -14.424], [-0.219, 2.466, -14.35], [-1.991, 5.187, -13.796], [-6.888, 5.052, -13.515], [-10.528, 2.494, -12.644], [-11.866, 5.085, -12.438], [-4.512, 1.05, -12.487], [-4.602, 3.666, -12.314], [-1.655, 2.622, -12.035], [-7.713, 2.683, -12.032], [-9.192, 5.246, -11.911], [-0.049, 3.594, -10.472], [-3.106, 3.533, -10.45], [-1.514, 0.956, -10.465], [-6.131, 3.526, -10.433], [-7.737, 0.937, -10.379], [-10.757, 0.822, -10.354], [-4.626, 0.847, -10.332], [-9.157, 3.578, -10.311], [-1.575, 4.515, -9.847], [-12.268, 1.786, -9.815], [-3.106, 1.763, -9.772], [-6.142, 1.755, -9.768], [-4.616, 4.433, -9.729], [-10.801, 4.39, -9.744], [-7.61, 4.48, -9.725], [-9.258, 1.797, -9.712], [-1.55, 4.455, -7.92], [-12.303, 1.789, -7.902], [-3.072, 1.773, -7.875], [-6.161, 1.77, -7.864], [-4.613, 4.422, -7.849], [-10.775, 4.421, -7.859], [-7.671, 4.452, -7.845], [-9.243, 1.778, -7.838], [-1.537, 2.676, -7.27], [-0.012, 0.006, -7.262], [-3.072, 5.327, -7.242], [-4.616, 2.65, -7.232], [-9.233, 5.322, -7.232], [-7.69, 2.664, -7.227], [-6.143, 0.003, -7.215], [-10.78, 2.659, -7.218], [-9.232, -0.004, -5.343], [-10.775, 2.662, -5.335], [-6.15, 5.329, -5.332], [-7.692, 2.663, -5.339], [-3.076, 5.328, -5.349], [-4.615, 2.66, -5.342], [-0.005, 0.003, -5.36], [-1.538, 2.67, -5.364], [-10.774, 4.442, -4.721], [-0.007, 1.776, -4.722], [-7.692, 4.44, -4.716], [-9.232, 1.775, -4.717], [-4.611, 4.438, -4.717], [-6.152, 1.776, -4.714], [-1.538, 4.441, -4.725], [-3.073, 1.777, -4.724], [-10.768, 4.441, -2.831], [0.0, 1.776, -2.831], [-7.692, 4.441, -2.831], [-9.23, 1.776, -2.831], [-4.615, 4.441, -2.831], [-6.153, 1.776, -2.831], [-1.538, 4.441, -2.831], [-3.077, 1.776, -2.831], [0.0, 3.553, -2.204], [-1.538, 0.888, -2.204], [-9.23, 3.553, -2.204], [-10.768, 0.888, -2.204], [-6.153, 3.553, -2.204], [-7.692, 0.888, -2.204], [-3.077, 3.553, -2.204], [-4.615, 0.888, -2.204], [0.0, 3.553, -0.317], [-1.538, 0.888, -0.317], [-9.23, 3.553, -0.317], [-10.768, 0.888, -0.317], [-6.153, 3.553, -0.317], [-7.692, 0.888, -0.317], [-3.077, 3.553, -0.317], [-4.615, 0.888, -0.317], [-9.23, 0.0, 0.314], [-10.768, 2.664, 0.314], [-6.153, 5.329, 0.314], [-7.692, 2.664, 0.314], [-3.077, 5.329, 0.314], [-4.615, 2.664, 0.314], [0.0, 0.0, 0.314], [-1.538, 2.664, 0.314], [-9.23, 0.0, 2.206], [-10.768, 2.664, 2.206], [-6.153, 5.329, 2.206], [-7.692, 2.664, 2.206], [-3.077, 5.329, 2.206], [-4.615, 2.664, 2.206], [0.0, 0.0, 2.206], [-1.538, 2.664, 2.206], [0.0, 3.553, 2.831], [-1.538, 0.888, 2.831], [-9.23, 3.553, 2.831], [-10.768, 0.888, 2.831], [-6.153, 3.553, 2.831], [-7.692, 0.888, 2.831], [-3.077, 3.553, 2.831], [-4.615, 0.888, 2.831], [0.004, 3.562, 4.727], [-1.528, 0.884, 4.722], [-9.218, 3.559, 4.738], [-10.758, 0.907, 4.728], [-6.162, 3.554, 4.732], [-7.707, 0.886, 4.745], [-3.073, 3.545, 4.719], [-4.62, 0.872, 4.707], [-10.752, 4.457, 5.32], [0.008, 1.787, 5.33], [-7.691, 4.446, 5.396], [-9.229, 1.797, 5.388], [-4.614, 4.424, 5.346], [-6.156, 1.768, 5.327], [-1.545, 4.438, 5.345], [-3.085, 1.756, 5.313], [-6.152, 1.754, 7.177], [-3.09, 1.728, 7.175], [-10.755, 4.492, 7.19], [-12.298, 1.813, 7.234], [-1.567, 4.44, 7.255], [-4.596, 4.4, 7.238], [-7.686, 4.436, 7.348], [-12.299, 0.019, 7.756], [-1.599, 2.628, 7.76], [-4.609, 2.589, 7.84], [-6.095, 0.005, 7.869], [-9.247, 1.841, 7.341], [-3.122, 0.009, 7.917], [-9.261, 0.044, 7.908], [-10.814, 2.778, 7.896], [-7.614, 2.624, 7.96], [-1.244, 4.305, 9.784], [-11.355, 3.236, 9.755], [-3.223, -0.006, 9.795], [-0.4, 1.599, 9.846], [-7.286, 2.597, 9.804], [-7.698, 4.86, 9.99], [-4.883, 3.759, 10.216], [-5.004, 1.118, 10.229], [-10.635, 5.071, 10.361], [-9.672, 2.318, 10.65], [-2.373, 2.49, 11.484], [-7.261, 2.326, 11.89], [-2.773, 5.122, 11.989], [-12.037, 3.493, 12.276], [-8.948, 4.92, 12.399], [-6.038, 5.009, 12.438], [-12.058, 0.833, 12.449], [-4.746, 2.347, 12.871], [-9.659, 2.248, 13.474], [-2.256, 2.264, 14.128], [-10.344, 4.917, 14.592], [-7.168, 3.636, 14.606], [-1.13, 4.903, 14.582], [-7.171, 0.982, 14.615], [-4.081, 4.984, 14.529], [-12.123, 2.278, 15.157], [-4.697, 2.306, 15.693], [-9.707, 2.292, 16.288], [-5.333, 4.954, 16.793], [-2.264, 3.616, 16.869], [-8.391, 4.958, 16.764], [-2.258, 0.977, 16.858], [-11.568, 4.95, 16.851], [-7.194, 2.293, 17.269], [-12.188, 2.3, 18.066]]}, "structure_relaxed_in_r2scan": {"lattice_angstrom": [[0.0, 5.329, 0.0], [-12.307, 0.0, 0.0], [-0.477, 2.583, 33.509]], "species": ["Nb", "Nb", "Nb", "Ge", "Nb", "Nb", "Nb", "Ge", "Ge", "Nb", "Nb", "Nb", "Nb", "Nb", "Nb", "C", "C", "C", "C", "C", "C", "C", "C", "Si", "Si", "Si", "Si", "Si", "Si", "Si", "Si", "C", "C", "C", "C", "C", "C", "C", "C", "Si", "Si", "Si", "Si", "Si", "Si", "Si", "Si", "C", "C", "C", "C", "C", "C", "C", "C", "Si", "Si", "Si", "Si", "Si", "Si", "Si", "Si", "C", "C", "C", "C", "C", "C", "C", "C", "Si", "Si", "Si", "Si", "Si", "Si", "Si", "Si", "C", "C", "C", "C", "C", "C", "C", "C", "Si", "Si", "Si", "Si", "Si", "Si", "Si", "Si", "C", "C", "C", "C", "C", "C", "C", "C", "Si", "Si", "Si", "Si", "Si", "Si", "Si", "Si", "C", "C", "C", "C", "C", "C", "C", "C", "Si", "Si", "Si", "Si", "Si", "Si", "Si", "Si", "C", "C", "C", "C", "C", "C", "C", "Si", "Si", "Si", "Si", "C", "Si", "Si", "Si", "Si", "Nb", "C", "C", "Nb", "C", "Nb", "Nb", "Nb", "Ge", "Nb", "Ge", "Nb", "Nb", "Nb", "Nb", "Ge", "Nb", "Nb", "Ge", "Nb", "Nb", "Nb", "Ge", "Nb", "Nb", "Nb", "Ge", "Nb", "Nb", "Nb", "Ge", "Nb", "Nb", "Nb", "Ge"], "cartesian_positions_angstrom": [[-4.403, 5.024, -14.97], [-9.311, 3.784, -14.539], [-9.322, 1.083, -14.531], [-3.135, 2.435, -14.47], [-6.342, 2.381, -14.381], [-0.226, 2.424, -14.329], [-1.988, 5.093, -13.883], [-6.912, 5.021, -13.517], [-10.552, 2.45, -12.624], [-11.909, 4.979, -12.417], [-4.549, 1.037, -12.482], [-4.584, 3.641, -12.328], [-1.688, 2.64, -12.058], [-7.694, 2.709, -12.009], [-9.179, 5.218, -11.893], [-0.053, 3.602, -10.46], [-3.102, 3.539, -10.444], [-1.512, 0.95, -10.438], [-6.124, 3.51, -10.408], [-7.739, 0.934, -10.36], [-10.767, 0.85, -10.389], [-4.632, 0.855, -10.316], [-9.158, 3.57, -10.32], [-1.569, 4.516, -9.833], [-12.288, 1.79, -9.816], [-3.103, 1.761, -9.772], [-6.144, 1.755, -9.744], [-4.618, 4.433, -9.731], [-10.801, 4.408, -9.765], [-7.61, 4.477, -9.736], [-9.251, 1.793, -9.715], [-1.551, 4.457, -7.91], [-12.298, 1.797, -7.9], [-3.072, 1.775, -7.872], [-6.16, 1.77, -7.848], [-4.614, 4.424, -7.849], [-10.77, 4.434, -7.872], [-7.672, 4.452, -7.849], [-9.244, 1.784, -7.84], [-1.536, 2.678, -7.268], [-0.009, 0.013, -7.269], [-3.073, 5.328, -7.242], [-4.614, 2.655, -7.23], [-9.23, 5.329, -7.24], [-7.69, 2.666, -7.228], [-6.144, 0.002, -7.215], [-10.779, 2.668, -7.226], [-9.232, -0.001, -5.344], [-10.773, 2.668, -5.337], [-6.149, 5.328, -5.329], [-7.693, 2.666, -5.337], [-3.075, 5.33, -5.345], [-4.614, 2.661, -5.338], [-0.002, 0.006, -5.361], [-1.537, 2.671, -5.359], [-10.773, 4.445, -4.722], [-0.004, 1.78, -4.724], [-7.692, 4.441, -4.716], [-9.233, 1.778, -4.719], [-4.611, 4.44, -4.717], [-6.152, 1.777, -4.715], [-1.537, 4.443, -4.726], [-3.073, 1.778, -4.723], [-10.768, 4.441, -2.831], [0.0, 1.776, -2.831], [-7.692, 4.441, -2.831], [-9.23, 1.776, -2.831], [-4.615, 4.441, -2.831], [-6.153, 1.776, -2.831], [-1.538, 4.441, -2.831], [-3.077, 1.776, -2.831], [0.0, 3.553, -2.204], [-1.538, 0.888, -2.204], [-9.23, 3.553, -2.204], [-10.768, 0.888, -2.204], [-6.153, 3.553, -2.204], [-7.692, 0.888, -2.204], [-3.077, 3.553, -2.204], [-4.615, 0.888, -2.204], [0.0, 3.553, -0.317], [-1.538, 0.888, -0.317], [-9.23, 3.553, -0.317], [-10.768, 0.888, -0.317], [-6.153, 3.553, -0.317], [-7.692, 0.888, -0.317], [-3.077, 3.553, -0.317], [-4.615, 0.888, -0.317], [-9.23, 0.0, 0.314], [-10.768, 2.664, 0.314], [-6.153, 5.329, 0.314], [-7.692, 2.664, 0.314], [-3.077, 5.329, 0.314], [-4.615, 2.664, 0.314], [0.0, 0.0, 0.314], [-1.538, 2.664, 0.314], [-9.23, 0.0, 2.206], [-10.768, 2.664, 2.206], [-6.153, 5.329, 2.206], [-7.692, 2.664, 2.206], [-3.077, 5.329, 2.206], [-4.615, 2.664, 2.206], [0.0, 0.0, 2.206], [-1.538, 2.664, 2.206], [0.0, 3.553, 2.831], [-1.538, 0.888, 2.831], [-9.23, 3.553, 2.831], [-10.768, 0.888, 2.831], [-6.153, 3.553, 2.831], [-7.692, 0.888, 2.831], [-3.077, 3.553, 2.831], [-4.615, 0.888, 2.831], [0.001, 3.561, 4.722], [-1.531, 0.877, 4.726], [-9.218, 3.56, 4.732], [-10.755, 0.903, 4.714], [-6.159, 3.558, 4.72], [-7.703, 0.886, 4.738], [-3.071, 3.54, 4.722], [-4.615, 0.879, 4.705], [-10.755, 4.458, 5.317], [0.012, 1.781, 5.316], [-7.686, 4.445, 5.388], [-9.227, 1.797, 5.382], [-4.612, 4.431, 5.338], [-6.154, 1.776, 5.323], [-1.544, 4.429, 5.36], [-3.081, 1.755, 5.339], [-6.156, 1.774, 7.166], [-3.086, 1.722, 7.217], [-10.759, 4.495, 7.177], [-12.283, 1.805, 7.198], [-1.557, 4.42, 7.284], [-4.596, 4.415, 7.208], [-7.679, 4.434, 7.336], [-12.292, 0.029, 7.787], [-1.569, 2.593, 7.8], [-4.619, 2.615, 7.87], [-6.089, 0.023, 7.872], [-9.241, 1.834, 7.324], [-3.131, -0.014, 7.949], [-9.258, 0.039, 7.899], [-10.807, 2.776, 7.87], [-7.624, 2.622, 7.966], [-1.232, 4.322, 9.798], [-11.316, 3.214, 9.693], [-3.299, -0.124, 9.827], [-0.327, 1.61, 9.98], [-7.344, 2.512, 9.832], [-7.688, 4.902, 10.025], [-4.937, 3.651, 10.328], [-5.064, 1.047, 10.256], [-10.605, 5.041, 10.399], [-9.639, 2.391, 10.692], [-2.32, 2.441, 11.55], [-7.22, 2.377, 11.958], [-2.833, 5.08, 12.01], [-12.035, 3.548, 12.528], [-8.973, 4.928, 12.461], [-6.079, 5.043, 12.511], [-12.023, 0.877, 12.521], [-4.765, 2.354, 12.916], [-9.609, 2.263, 13.542], [-2.337, 2.312, 14.186], [-10.364, 4.96, 14.654], [-7.214, 3.651, 14.662], [-1.18, 4.965, 14.644], [-7.219, 0.981, 14.7], [-4.126, 4.998, 14.595], [-12.197, 2.32, 15.155], [-4.781, 2.332, 15.733], [-9.762, 2.322, 16.355], [-5.437, 4.983, 16.815], [-2.381, 3.643, 16.872], [-8.502, 4.979, 16.824], [-2.378, 0.983, 16.876], [-11.672, 4.975, 16.913], [-7.313, 2.309, 17.293], [-12.304, 2.314, 18.064]]}}], "notes_on_the_results": {"notes": ["the search could add or remove atoms at the chemical potentials given, as if from a reservoir, and the interface energy includes what that gained; had the two crystals been their only source, with pure elements left over, the same cells would give 2.00 J/m², or less if those elements reacted in turn"]}, "run_times": ["structure search with the learned potential PET-MAD (178 atoms): 702 s on 16 vCPUs (AMD EPYC).", "r²SCAN relaxation in our DFT code (178 atoms): 412 s on 16 vCPUs (AMD EPYC).", "r²SCAN single point in our DFT code (178 atoms): 423 s on 16 vCPUs (AMD EPYC)."]}